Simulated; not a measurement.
{"formula": "Er3CuGeS7", "space_group": "P6_3", "property": "lattice thermal conductivity", "of": {"temperature_K": 600}, "method": {"name": "the phonons' Boltzmann equation with three-phonon, four-phonon and isotope scattering, and wave-like tunnelling between branches, on forces from r²SCAN", "program": "Our DFT code, phono3py 4.13 and FourPhonon 1.3, with our own scripts for the force constants", "known_error": "In our test of r²SCAN near 300 K on 7 crystals with such strongly damped phonons, it was typically a factor of 1.4 from the measured value, and mostly too low."}, "notes": ["The crystal is taken as perfectly ordered, and any mixing of its elements on one kind of site, as in a solid solution, would usually lower the conductivity, and greatly if their masses differ widely.", "The conductivity is a mean over directions, for the perfect lattice as it is at 0 K, whether or not that survives to this temperature.", "The force constants were fitted to the forces in 58 randomly displaced supercells, with Born charges found by perturbation theory in our DFT code with r²SCAN.", "The strongest bonds set the cubic forces' share, which says little of a loosely held atom.", "The carriers' medians are weighted by the heat that each mode carries, and that of the free path needn't be the product of the other two. These medians follow whichever modes still carry the heat, so more scattering can raise them.", "Branches are counted from the lowest at each wavevector.", "The phonons' mesh has 225 wavevectors, and a listed mode's share of the heat is that of all its equivalent wavevectors together. The modes nearest Γ also stand for the longer waves that the mesh misses, so their shares, and those of the lowest frequencies, depend on the mesh.", "Tunnelling between branches is in the conductivity, and is left out of the shares of the heat and of the medians.", "The 4f levels of Er, which scatter phonons and hold heat in a real crystal, are left out.", "Wavevectors q are in the reciprocal axes of the conventional cell.", "Our tests of these vibrations against measurement had no crystal with a partly filled 4f shell in the core.", "The remaining notes are on the crystal's structure and ground state.", "Er is calculated as trivalent, with its 4f electrons held in the core, so their moment and levels are left out. Its PAW file is pslibrary's, regenerated with an added f projector that was set by agreement with VASP.", "r²SCAN puts Cu's and Ag's filled d levels too high, so such a compound's gap is typically 0.6 to 1.1 eV too narrow, and can close."], "caution": "Some of these results are doubtful; see the notes after them.", "values": {"conductivity_W_per_m_K": 0.99, "conductivity_by_axis_W_per_m_K": {"a": 0.96, "b": 0.96, "c": 1.1}, "isotopically_pure_conductivity_W_per_m_K": 1.0, "conductivity_in_100_nm_grains_W_per_m_K": 0.84, "conductivity_by_axis_within_one_100_nm_grain_W_per_m_K": {"a": 0.8, "b": 0.8, "c": 0.91}, "frequency_below_which_heat_is_carried_in_100_nm_grains_cm-1": {"50%": 38, "90%": 85}, "percent_of_heat_by_the_lowest_three_branches_in_100_nm_grains": 68, "lattice_thermal_diffusivity_mm2_per_s": 0.49, "isochoric_heat_capacity_MJ_per_m3_K": 2.02, "heat_carriers": {"median_free_path_nm": 17, "median_speed_km_per_s": 2.2, "median_lifetime_ps": 6.3, "percent_of_heat_capacity_that_carries_half_the_heat": 0.46}, "frequency_below_which_heat_is_carried_cm-1": {"50%": 36, "90%": 73}, "percent_of_heat_by_frequency_cm-1": {"0 to 40": 58, "40 to 60": 23, "60 to 80": 10, "80 to 100": 3, "100 to 120": 2, "over 120": 4}, "percent_of_heat_by_branch": {"1": 25, "2": 24, "3": 25, "4": 5, "5": 4, "6": 3, "7 to 72": 14}, "modes_that_carry_the_most_heat": [{"branch": 3, "at": "q = (1/5, 0, 0)", "equivalent_wavevectors": 6, "frequency_cm-1": 36, "speed_km_per_s": 4.1, "lifetime_ps": 10, "percent_of_heat": 10.3}, {"branch": 3, "at": "q = (1/5, 0, 1/9)", "equivalent_wavevectors": 12, "frequency_cm-1": 45, "speed_km_per_s": 3.7, "lifetime_ps": 6.0, "percent_of_heat": 7.8}, {"branch": 1, "at": "q = (1/5, 0, 0)", "equivalent_wavevectors": 6, "frequency_cm-1": 21, "speed_km_per_s": 2.6, "lifetime_ps": 15, "percent_of_heat": 6.0}, {"branch": 2, "at": "q = (1/5, 0, 0)", "equivalent_wavevectors": 6, "frequency_cm-1": 21, "speed_km_per_s": 2.5, "lifetime_ps": 16, "percent_of_heat": 6.0}, {"branch": 2, "at": "q = (1/5, 0, 1/9)", "equivalent_wavevectors": 12, "frequency_cm-1": 27, "speed_km_per_s": 2.4, "lifetime_ps": 10, "percent_of_heat": 5.8}, {"branch": 1, "at": "q = (1/5, 0, 1/9)", "equivalent_wavevectors": 12, "frequency_cm-1": 20, "speed_km_per_s": 1.9, "lifetime_ps": 14, "percent_of_heat": 4.9}, {"branch": 3, "at": "q = (0, 0, 1/9)", "equivalent_wavevectors": 2, "frequency_cm-1": 23, "speed_km_per_s": 3.5, "lifetime_ps": 22, "percent_of_heat": 4.5}, {"branch": 1, "at": "q = (1/5, 0, 2/9)", "equivalent_wavevectors": 12, "frequency_cm-1": 30, "speed_km_per_s": 2.0, "lifetime_ps": 8.2, "percent_of_heat": 2.6}], "heat_capacity_weighted_anharmonic_linewidth_percent_of_frequency": 5.8, "that_linewidth_without_four_phonon_scattering_percent": 3.5, "cubic_forces_at_classical_thermal_displacements_percent_of_harmonic": 25, "four_phonon_percent_of_heat_carrying_phonons_scattering": 13, "tunnelling_percent_of_conductivity": 25}, "structure": {"cell": {"a": 9.706, "c": 5.886}, "sites": [["Er", "6c", 0.1407, 0.3593, 0], ["Cu", "2a", 0, 0, 0.086], ["Ge", "2b", "1/3", "2/3", 0.4199], ["S", "2b", "1/3", "2/3", 0.7938], ["S", "6c", 0.0961, 0.5735, 0.2586], ["S", "6c", 0.1068, 0.2609, 0.5589]], "relaxed_in": "r²SCAN", "starting_structure": "a calculated one from the Materials Project"}, "ground_state": {"method": "r²SCAN", "program": "our DFT code", "energy_above_hull_meV_per_atom": 0, "magnetic_order_without_4f_moments": "none"}, "notes_on_the_results": {"notes": ["The conductivity would be 14% higher without four-phonon scattering, and unchanged in the relaxation-time approximation.", "Our own correction for the longest sound waves, which phono3py's mesh samples poorly, gives 15% of the conductivity.", "The grains' walls are taken to scatter every phonon. The conductivity in grains includes 0.25 W/(m K) of tunnelling, which was calculated again with the walls' scattering added to the modes' widths. The values by axis within one grain include tunnelling.", "Tunnelling isn't calculated again for the mean values without four-phonon scattering and with one isotope of each element, but is held at 0.25 W/(m K).", "By the fitted force constants, the lowest optical mode at Γ is 44 cm⁻¹, moving the atoms mostly perpendicular to c, with 87% of its kinetic energy on Er and 12% on S; and the lowest mode of the waves that double the cell, at M, is 43 cm⁻¹, moving the atoms mostly perpendicular to c, with 74% of its kinetic energy on Er and 17% on S. A mode can be low because its atoms are heavy, so these shares needn't show which atom is held most loosely.", "At 600 K its phonons are strongly damped. Heat then also shifts their frequencies, which is left out, and can change the value by a third or more.", "A separate calculation of its harmonic spectrum, by frozen waves, found no imaginary mode at its own wavevectors."]}, "run_times": {"this_property": ["Drawing of randomly displaced supercells: 2 s on 4 vCPUs (AMD EPYC).", "Our DFT code, r²SCAN single point, 62 runs: from 13 s (72 atoms, 3 k-points) to 1.8 min (120 atoms, 2×2×2 k-mesh) on 16 vCPUs, summing to 33 min.", "Our DFT code, r²SCAN DFPT permittivity and Born charges with their ground state (24 atoms, 45 k-points, 288-point k-mesh for the field's response in a reduced basis): 8.0 min on 16 vCPUs (AMD EPYC).", "phono3py and FourPhonon, phonon Boltzmann transport with three-phonon scattering and randomly sampled four-phonon processes, after a fit of force constants to given forces (24 atoms, 225 three-phonon q-points): 3.0 min on 16 vCPUs (AMD EPYC).", "Together these used 12 vCPU-hours."]}}